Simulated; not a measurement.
{"formula": "Ag3NbS4", "space_group": "P-43m", "property": "dielectric response", "method": {"name": "r²SCAN perturbation theory for the field, and r²SCAN+rVV10 finite displacements for the vibrations, at 0 K", "program": "dft", "known_error": "In our tests against measurements, in r²SCAN, electronic permittivities under 5, in transition metals' compounds, were typically 10% off (4 crystals), and static ones under 20 were 4% off (85, mostly measured at room temperature)."}, "notes": ["The indices and the reflectance, at normal incidence, hold well below the gap and above the vibrations, and the polarisability is by Clausius and Mossotti's relation.", "Tensors have x along a and y in the plane of a and b, and a Born tensor is that of the atom at its site's listed position, with a row for each direction of the field.", "The listed frequencies are harmonic, at Γ and transverse, with each degenerate set given once. Stability away from Γ wasn't calculated.", "The static permittivity is for a cell that keeps its shape, so it leaves out any part from a piezoelectric strain.", "The remaining notes are on the crystal's structure and ground state.", "r²SCAN+rVV10 puts Cu's and Ag's filled d levels too high, so such a compound's gap is typically 0.6 to 1.1 eV too narrow, and can close."], "values": {"static_permittivity": 5.2, "electronic_permittivity": 4.83, "ionic_permittivity": 0.37, "refractive_index": 2.2, "principal_refractive_indices": [2.197, 2.197, 2.197], "birefringence": 0.0, "reflectance_below_the_gap": 0.14, "electronic_polarisability_Å3_per_formula_unit": 28.7, "static_permittivity_tensor": [[5.2, 0, 0], [0, 5.2, 0], [0, 0, 5.2]], "electronic_permittivity_tensor": [[4.83, 0, 0], [0, 4.83, 0], [0, 0, 4.83]], "born_charges_e": [{"site": "Ag", "mean": 0.4, "tensor": [[0.25, 0, 0], [0, 0.48, 0], [0, 0, 0.48]]}, {"site": "Nb", "mean": 2.22}, {"site": "S", "mean": -0.86, "tensor": [[-0.86, -0.45, -0.45], [-0.45, -0.86, -0.45], [-0.45, -0.45, -0.86]]}], "infrared_active_frequencies_cm-1": [100, 141, 262, 386], "permittivity_that_each_adds": [0.0, 0.05, 0.02, 0.29], "other_optical_frequencies_cm-1": [40, 226, 274, 383], "highest_polar_longitudinal_frequency_cm-1": 397}, "structure": {"cell": {"a": 5.988}, "sites": [["Ag", "3c", 0, 0.5, 0.5], ["Nb", "1b", 0.5, 0.5, 0.5], ["S", "4e", 0.2741, 0.2741, 0.2741]], "relaxed_in": "r²SCAN+rVV10", "starting_structure": "a calculated one, made by putting other elements into a structure from the Materials Project or the Crystallography Open Database and relaxing it with the learned potential PET-OMat"}, "ground_state": {"method": "r²SCAN+rVV10", "program": "dft", "energy_above_hull_meV_per_atom": 41, "magnetic_order": "none"}, "notes_on_the_results": {"notes": ["Of the 0.37 that the ions add to the mean permittivity, 0.29 comes from the vibration at 386 cm⁻¹ (kinetic energy 65% S and 34% Nb) and 0.05 from that at 141 cm⁻¹ (45% Ag, 33% Nb and 22% S). The polar vibrations' mean frequency, weighted by what each adds and taken over inverse squares, is 275 cm⁻¹. That leaves out those under 141 cm⁻¹, which together add under 0.01.", "The lowest optical vibration's kinetic energy is 90% Ag, and the highest one's 65% S and 34% Nb."]}, "run_times": {"this_property": ["r²SCAN+rVV10 finite-difference Γ-point phonons with their ground state (8 atoms, 5×5×5 k-mesh): 62 s on 16 vCPUs (Intel Xeon).", "r²SCAN DFPT permittivity and Born charges with their ground state (8 atoms, 5×5×5 k-mesh, further k-points of its own for the field's response): 23 s on 4 vCPUs (AMD EPYC).", "Together these used 18 vCPU-minutes."]}}